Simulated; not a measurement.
{"formula": "CaAu2Ge2", "space_group": "I4/mmm", "property": "phonon-limited electrical resistivity", "method": {"name": "An attempt at harmonic phonons and their coupling to the electrons by linear response in PBEsol, with spin–orbit coupling", "program": "dft", "known_error": "In our tests on 16 heavy metals it gave 0.6 to 1.3 times the measured resistivities, and typically 0.85 times."}, "notes": ["The second relaxation has no spin–orbit coupling.", "It's in PBEsol since we don't run r²SCAN's linear response with spin–orbit coupling."], "structure": {"cell": {"a": 4.456, "c": 10.295}, "sites": [["Ca", "2a", 0, 0, 0], ["Au", "4d", 0, 0.5, 0.25], ["Ge", "4e", 0, 0, 0.3818]], "relaxed_in": "r²SCAN", "starting_structure": "a measured one from the Crystallography Open Database"}, "values": {"resistivity_300K_microohm_cm": null}, "ground_state": {"method": "r²SCAN", "program": "dft", "energy_above_hull_meV_per_atom": 40, "magnetic_order": "none"}, "notes_on_the_results": {"notes": ["No value is given. In PBEsol it has an imaginary harmonic phonon, of 2.1i meV at Γ. The crystal may distort, or be held by its atoms' own motion, or the functional may be wrong. A mode this small can also come from too few k-points. Over the two modes of that frequency, Ge has 51% of the atoms' mean square displacement and Au 49%. That displacement is 100% in the plane of a and b. Of the mean square motion between Ge and its nearest neighbours (Au and Ge), nearly all is across the bonds. For the linear response, the crystal was first relaxed again in PBEsol, where its volume is 1.7% smaller."]}, "run_times": {"this_property": ["PBEsol single point, 2 runs (5 atoms): 4 s (75 k-points) and 8 s (864 k-points) on 4 vCPUs (AMD EPYC).", "PBEsol relaxation (5 atoms, 400 k-points, 6 steps): 9 s on 4 vCPUs (AMD EPYC).", "PBEsol+SOC DFPT electron–phonon coupling with its ground state, Boltzmann resistivity and Eliashberg equations, completed despite an imaginary phonon (5 atoms, 432 k-points, 16-point q-mesh, 8,192-point fine k- and q-mesh): 88 min on 60 vCPUs (Intel Xeon).", "Together these used 88 vCPU-hours."]}}